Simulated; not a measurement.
{"title": "Co-reactant's ligand exchange, on β-Si₃N₄(0001) with 6.0 NH₂ and 6.0 NH per nm²: first HfCl₄ binds at N–H and loses Cl as HCl; then NH₃ replaces the grafted group's Cl with NH₂, releasing HCl; and in this step NH₃ replaces the grafted group's Cl with NH₂, releasing HCl", "sort": "co-reactant's ligand exchange", "process": "Steps of this sort occur in a co-reactant's half-cycle of atomic layer deposition. These molecules and this surface are one of many combinations that were calculated for comparison, and need not be a working process.", "equation": "N–HfCl₂(NH₂)* + NH₃ → N–HfCl(NH₂)₂* + HCl", "notation": "A star marks what is bound to the surface. The atoms before a grafted atom count the surface's hydrogens that its ligands have taken, and it may be bonded to more.", "surface": "β-Si₃N₄(0001) with 6.0 NH₂ and 6.0 NH per nm², carrying the product of N–H* + HfCl₄ → N–HfCl₃* + HCl, and then of N–HfCl₃* + NH₃ → N–HfCl₂(NH₂)* + HCl. Its Hf atom is bonded to one N and three NH₂ of the face's own", "molecules": ["HfCl₄, hafnium tetrachloride", "NH₃, ammonia", "HCl, hydrogen chloride"], "series": [{"series": "on β-Si₃N₄(0001) with 6.0 NH₂ and 6.0 NH per nm²: first MCl₄ binds at N–H and loses Cl as HCl; then NH₃ replaces the grafted group's Cl with NH₂, releasing HCl; and in this step NH₃ replaces the grafted group's Cl with NH₂, releasing HCl", "what_changes": "the central atom M", "here": "Hf"}, {"series": "on β-Si₃N₄(0001) with 6.0 NH₂ and 6.0 NH per nm²: first HfL₄ binds at N–H and loses L as HL; then NH₃ replaces the grafted group's L with NH₂, releasing HL; and in this step NH₃ replaces the grafted group's L with NH₂, releasing HL", "what_changes": "the ligand L", "here": "Cl"}, {"series": "on β-Si₃N₄(0001) with 6.0 NH₂ and 6.0 NH per nm²: NH₃ replaces one Cl of grafted HfCl₄ after another", "what_changes": "the number of ligands already replaced", "here": 1}], "method": {"slab": "The slab was cut from the bulk crystal, with five atomic planes. Its lowest layers are held at the bulk's places, and their cut bonds are capped with H. Its top was annealed with the learned potential PET-MAD-S 1.6, and r²SCAN+rVV10 then chose among several forms. The cell has r²SCAN+rVV10's own lattice constants. The crystal's own narrow channels run straight through the slab, to its held back. For this record DFT relaxed all but the 60 held atoms of the slab's 164 (HfSi₄₅N₇₀H₄₆Cl₂), in a periodic cell of 13.16 by 13.16 Å at 120° (1.50 nm²) that is 25 Å high.", "dft": "Plane-wave PAW DFT in our DFT code, with a cutoff of 510 eV (around which the plane waves fade out), the Γ point alone, Gaussian smearing of 0.01 eV and a dipole correction. Each gas is one molecule in a box, at the same cutoff. Structures were converged on r²SCAN+rVV10's own forces, to 0.03 eV/Å unless a doubt says otherwise, by our optimiser, in which a learned potential only chooses the next point. Each energy is then a single point with a search for lower electronic states, magnetic ones included. The values in HSE06-D3(BJ), rev-vdW-DF2, RPBE and ωB97M-V are such single points on r²SCAN+rVV10's structures, and not those methods' own minima or saddles. RPBE has no dispersion term, so can put a state that dispersion binds, as it does a large adsorbed molecule, far too high.", "search": "Paths were searched with the potential PET-MAD (PET-MAD-S 1.6, learned from r²SCAN without spin), with D3(BJ) added. From 8 choices of reacting atoms it relaxed 224 poses with the bonds half made, tried to climb from 32 of them to saddles, and drove the bonds from 20 other starts, and found 32 paths, repeats included. The choices were of these sorts: at the grafted Hf, with the molecule's hydrogen going straight to the Cl; at the grafted Hf, with the proton brought to an NH₂ bonded to one Hf; at the grafted Hf, with the proton brought to an NH bonded to two Si. A second learned potential made 158 further searches for saddles and relaxed 200 poses of the adsorbed gas. The path that is given began as the second potential's proposal. 8 of the lowest paths were then tried in DFT. The record gives one that runs downhill from the gas if there is one, and otherwise the lowest, preferring those without side reactions. Each saddle has a negative curvature in DFT, and was followed down on both sides. A lower path, or another reaction altogether, may exist. Any barrier between the gas and the path's start wasn't searched for in DFT.", "zero_point_terms": "They are harmonic, from the vibrations of 9 atoms at and around the reacting bonds, with all the others held. Each is for r²SCAN+rVV10's own states, and needn't suit a method whose value is between others.", "warnings": "The optimiser's points go through the program's interface for dynamics, which can warn of a trajectory's energy whenever the search jumps to an unrelated structure. A real change of electronic state at a given structure shows against its single point, and is then listed as a doubt."}, "known_errors": ["This sort of step missed our check against measurements. Against 4 measured apparent activation energies, of silanes with silica's OH and of water with Al–CH₃, with zero-point terms added, r²SCAN+rVV10 was off by 0.27 eV on average (31% of their mean size), and too low in 2. On the same structures the error was 0.26 eV (30%) in HSE06-D3(BJ), 0.28 eV (33%) in rev-vdW-DF2, 0.48 eV (56%) in RPBE. Of 5 differences over 0.3 eV between those cases, r²SCAN+rVV10 had the right sign in 3, and was off by 0.45 eV (55%) on average. One reference was measured in supercritical CO₂, and one is our slope through two measured rates. No barrier of a metal precursor, or on a nitride, was checked. As a rough test of energies, one molecule's ligand exchanges in r²SCAN+rVV10 released this share of a whole cycle's measured heat, which includes the film's condensation: 72% for Al₂O₃.", "In 97 random steps of this kind, searched with one potential, a second search with twice the tries found a path more than 0.1 eV lower, or one with no barrier, in 16, where barriers averaged 0.9 eV. Three slower ones hadn't ended, and neither search can find a mechanism that wasn't among its routes.", "On our structures, mostly of non-metals, VASP's single points repeated 133 of r²SCAN+rVV10's barriers to 0.008 eV on average (1% of their mean size), and 159 reaction energies to 0.012 eV (1%). A finer k-mesh moved such values by under 0.01 eV on average (under 1%), and by 0.17 eV at most.", "Energies are electronic ones, extrapolated to no smearing, with no zero-point, thermal or entropy terms and no spin–orbit coupling. They hold for this slab and coverage, and the slab's size wasn't varied for this case."], "reacting_bonds": {"site_and_mechanism": "at the grafted Hf, with the proton brought to an NH₂ bonded to one Hf (as the search began, since a pair that it drew together doesn't meet on the path)", "bonds_to_form": ["Hf159–N165"], "bonds_to_break": ["N165–H166", "Hf159–Cl161"], "pairs_that_the_search_drew_together": ["H166–Cl161", "H166–N162"]}, "outcome": "Three saddles were found on the path. The path's largest rise is from intermediate 4 to the products apart.", "values": [{"quantity": "barrier", "definition": "The energy of saddle 3 less that of intermediate 4. It's the path's largest rise from a minimum to a later saddle.", "eV": {"r²SCAN+rVV10": 1.16, "HSE06-D3(BJ)": 1.22, "rev-vdW-DF2": 1.13, "RPBE": 1.1, "ωB97M-V": 1.25}, "agreement": "The slab's 4 methods with dispersion span 0.12 eV, or 10% of r²SCAN+rVV10's value.", "zero_point_term_to_add_eV": {"r²SCAN+rVV10": -0.13}}, {"quantity": "saddle's energy from the gas", "definition": "The energy of saddle 3 less that of the reactants apart. It's negative where the saddle lies below the gas's level.", "eV": {"r²SCAN+rVV10": 0.5, "HSE06-D3(BJ)": 0.53, "rev-vdW-DF2": 0.48, "RPBE": 0.85, "ωB97M-V": 0.67}, "agreement": "The slab's 4 methods with dispersion agree on the sign, and span 0.19 eV, or 38% of r²SCAN+rVV10's value. RPBE, without dispersion, has the same sign as r²SCAN+rVV10.", "zero_point_term_to_add_eV": {"r²SCAN+rVV10": -0.01}}, {"quantity": "reverse barrier", "definition": "The energy of saddle 3 less that of the path's end. It's the largest such rise on the way back from the path's end.", "eV": {"r²SCAN+rVV10": 0.95, "HSE06-D3(BJ)": 0.97, "rev-vdW-DF2": 0.89, "RPBE": 0.92, "ωB97M-V": 1.07}, "agreement": "The slab's 4 methods with dispersion span 0.18 eV, or 19% of r²SCAN+rVV10's value.", "zero_point_term_to_add_eV": {"r²SCAN+rVV10": -0.12}}, {"quantity": "largest rise", "definition": "Each method's own largest rise from one state to a later one, between the reactants and the products, among the states that it calculated. In r²SCAN+rVV10 it's from intermediate 4 to the products apart.", "eV": {"r²SCAN+rVV10": 1.99, "HSE06-D3(BJ)": 2.06, "rev-vdW-DF2": 1.91, "RPBE": 1.51, "ωB97M-V": 1.9}, "agreement": "The slab's 4 methods with dispersion span 0.16 eV, or 8% of r²SCAN+rVV10's value.", "zero_point_term_to_add_eV": {"r²SCAN+rVV10": -0.21}}, {"quantity": "adsorption energy", "definition": "The energy of the path's start less that of the reactants apart. It's negative where the gas binds, before it reacts. Only places near the reacting sites were searched.", "eV": {"r²SCAN+rVV10": -0.47, "HSE06-D3(BJ)": -0.46, "rev-vdW-DF2": -0.43, "RPBE": -0.21, "ωB97M-V": -0.48}, "agreement": "The slab's 4 methods with dispersion agree on the sign, and span 0.05 eV, or 11% of r²SCAN+rVV10's value. RPBE, without dispersion, has the same sign as r²SCAN+rVV10.", "zero_point_term_to_add_eV": {"r²SCAN+rVV10": 0.07}}, {"quantity": "reaction energy", "definition": "The energy of the products apart less that of the reactants apart. It's negative where the step releases energy. The surface after was relaxed from this path's end, and may not be in its lowest form.", "eV": {"r²SCAN+rVV10": 1.32, "HSE06-D3(BJ)": 1.37, "rev-vdW-DF2": 1.26, "RPBE": 1.26, "ωB97M-V": 1.32}, "agreement": "The slab's 4 methods with dispersion agree on the sign, and span 0.11 eV, or 8% of r²SCAN+rVV10's value. RPBE, without dispersion, has the same sign as r²SCAN+rVV10.", "zero_point_term_to_add_eV": {"r²SCAN+rVV10": -0.09}}, {"quantity": "reaction energy before anything leaves", "definition": "The energy of the path's end less that of the reactants apart. At the path's end the acid is a salt, with its proton on N162, 2.3 Å from the halide.", "eV": {"r²SCAN+rVV10": -0.46, "HSE06-D3(BJ)": -0.45, "rev-vdW-DF2": -0.42, "RPBE": -0.07, "ωB97M-V": -0.41}, "agreement": "The slab's 4 methods with dispersion agree on the sign, and span 0.05 eV, or 11% of r²SCAN+rVV10's value. RPBE, without dispersion, has the same sign as r²SCAN+rVV10.", "zero_point_term_to_add_eV": {"r²SCAN+rVV10": 0.11}}, {"quantity": "desorption energy of what leaves", "definition": "The energy of the products apart less that of the path's end. It includes the surface's relaxation afterwards, and no barrier to it was searched for. At the path's end the acid is a salt, with its proton on N162, 2.3 Å from the halide.", "eV": {"HSE06-D3(BJ)": 1.81, "rev-vdW-DF2": 1.68, "RPBE": 1.32, "ωB97M-V": 1.72}, "zero_point_term_to_add_eV": {"r²SCAN+rVV10": -0.21}}], "rate_constants": {"about": "log₁₀ of rates in s⁻¹ over one saddle at one site, by harmonic transition-state theory. Each takes its method's energies, and r²SCAN+rVV10's quantum vibrations of the atoms that the zero-point terms cover, with those under 50 cm⁻¹ raised to that. The spread is that of the methods with dispersion. It isn't the whole error, since tunnelling, other paths, anharmonic motion and the other atoms' entropy are left out. None is given where a barrier is too low for the theory, or from a molecule that the method binds by under 3kT. They haven't been checked against measurements, and aren't rates of growth or etching.", "tables": [{"of": "From the gas over saddle 3. It's for a free site and an ideal gas at 1 Torr, and holds while adsorbed molecules mostly desorb again. None is given where they would mostly fill the site. The products lie above this saddle, so the whole step can be far slower.", "rates": [{"celsius": 100, "log10_per_second": {"r²SCAN+rVV10": -4.1, "HSE06-D3(BJ)": -4.6, "rev-vdW-DF2": -3.9, "RPBE": -8.9, "ωB97M-V": -6.4}, "spread_in_decades": 2.5}, {"celsius": 200, "log10_per_second": {"r²SCAN+rVV10": -2.8, "HSE06-D3(BJ)": -3.1, "rev-vdW-DF2": -2.6, "RPBE": -6.6, "ωB97M-V": -4.6}, "spread_in_decades": 2.0}, {"celsius": 300, "log10_per_second": {"r²SCAN+rVV10": -1.9, "HSE06-D3(BJ)": -2.2, "rev-vdW-DF2": -1.7, "RPBE": -5.0, "ωB97M-V": -3.4}, "spread_in_decades": 1.7}, {"celsius": 400, "log10_per_second": {"r²SCAN+rVV10": -1.2, "HSE06-D3(BJ)": -1.5, "rev-vdW-DF2": -1.1, "RPBE": -3.9, "ωB97M-V": -2.5}, "spread_in_decades": 1.4}]}, {"of": "From intermediate 4 over saddle 3. The products lie above this saddle, so the whole step can be far slower.", "rates": [{"celsius": 100, "log10_per_second": {"r²SCAN+rVV10": -1.5, "HSE06-D3(BJ)": -2.2, "rev-vdW-DF2": -1.0, "RPBE": -0.6, "ωB97M-V": -2.7}, "spread_in_decades": 1.7}, {"celsius": 200, "log10_per_second": {"r²SCAN+rVV10": 1.5, "HSE06-D3(BJ)": 0.9, "rev-vdW-DF2": 1.9, "RPBE": 2.2, "ωB97M-V": 0.6}, "spread_in_decades": 1.3}, {"celsius": 300, "log10_per_second": {"r²SCAN+rVV10": 3.5, "HSE06-D3(BJ)": 3.0, "rev-vdW-DF2": 3.8, "RPBE": null, "ωB97M-V": 2.7}, "spread_in_decades": 1.1}, {"celsius": 400, "log10_per_second": {"r²SCAN+rVV10": 4.9, "HSE06-D3(BJ)": 4.4, "rev-vdW-DF2": 5.1, "RPBE": null, "ωB97M-V": 4.2}, "spread_in_decades": 0.9}]}, {"of": "Backwards from the path's end over saddle 3. The molecule can desorb instead, so this doesn't rank gases by how readily they react.", "rates": [{"celsius": 100, "log10_per_second": {"r²SCAN+rVV10": 1.3, "HSE06-D3(BJ)": 1.0, "rev-vdW-DF2": 2.1, "RPBE": 1.8, "ωB97M-V": -0.3}, "spread_in_decades": 2.4}, {"celsius": 200, "log10_per_second": {"r²SCAN+rVV10": 3.7, "HSE06-D3(BJ)": 3.5, "rev-vdW-DF2": 4.3, "RPBE": 4.1, "ωB97M-V": 2.4}, "spread_in_decades": 1.9}, {"celsius": 300, "log10_per_second": {"r²SCAN+rVV10": 5.2, "HSE06-D3(BJ)": 5.1, "rev-vdW-DF2": 5.8, "RPBE": 5.6, "ωB97M-V": 4.2}, "spread_in_decades": 1.6}, {"celsius": 400, "log10_per_second": {"r²SCAN+rVV10": 6.4, "HSE06-D3(BJ)": 6.2, "rev-vdW-DF2": 6.8, "RPBE": 6.6, "ωB97M-V": 5.5}, "spread_in_decades": 1.3}]}]}, "notes": ["Where two minima follow each other on the path, the saddle between them wasn't located. They can differ in conformation or in bonding.", "A separate search over sites and conformers found no product of this equation alone that lies more than 0.05 eV below this path's."], "states": {"about": "All of these are r²SCAN+rVV10's, unless a key names another method. An atom's number is its place in the cell, and a bonded neighbour is any atom within about 1.3 times the sum of the covalent radii, which at a saddle can be a mere contact. Energies count from the surface before the step, with any arriving gas far away. An imaginary wavenumber is from DFT's curvature along a direction that the optimiser's model gave, so its size is a lower limit. Stiff vibrations are the harmonic ones above 1300 cm⁻¹, of the atoms around the reacting bonds alone. A slab's gap and edges are those of the whole thin slab at its k-points, surface states and underside included, so they aren't the material's own. Where a molecule has no bound empty level, its LUMO is a state of its box. The dipole is the whole cell's, and is positive where its positive end is on top.", "in_order": [{"state": "the surface before the step", "is": "a minimum", "lengths_Å": {"Hf159–Cl161": 2.5}, "stiff_vibrations_per_cm": [1563, 3471, 3547], "bonded_neighbours_Å": {"Hf159": "N162 2.11, N97 2.11, N143 2.31, N133 2.52, N151 2.55, Cl161 2.50, Cl160 2.54, Si86 2.93", "Cl161": "Hf159 2.50", "N162": "H163 1.02, H164 1.02, Hf159 2.11"}, "bader_charges_e": {"Hf159": 2.54, "Cl161": -0.73, "N162": -1.31}, "gap_eV": {"r²SCAN+rVV10": 4.03, "HSE06-D3(BJ)": 4.79}, "band_edges_from_the_vacuum_eV": {"r²SCAN+rVV10": {"highest_filled": -5.6, "lowest_empty": -1.57}, "HSE06-D3(BJ)": {"highest_filled": -6.2, "lowest_empty": -1.41}}, "dipole_e_Å": -0.37}, {"state": "the arriving gas", "is": "a molecule of NH₃", "lengths_Å": {"N165–H166": 1.01}, "stiff_vibrations_per_cm": [1669, 1671, 3472, 3592, 3593], "bonded_neighbours_Å": {"N165": "H167 1.01, H166 1.01, H168 1.01", "H166": "N165 1.01"}, "bader_charges_e": {"N165": -1.05, "H166": 0.35}, "homo_lumo_gap_eV": {"r²SCAN+rVV10": 6.23, "HSE06-D3(BJ)": 6.76}}, {"state": "the path's start", "is": "a minimum", "energy_eV": -0.47, "lengths_Å": {"Hf159–N165": 4.21, "N165–H166": 1.02, "Hf159–Cl161": 2.55, "H166–Cl161": 3.51, "H166–N162": 2.23}, "stiff_vibrations_per_cm": [1551, 1656, 1684, 3347, 3449, 3503, 3546, 3565], "bonded_neighbours_Å": {"Hf159": "N162 2.06, N97 2.12, N143 2.38, N151 2.53, N133 2.53, Cl160 2.53, Cl161 2.55", "Cl161": "Hf159 2.55", "N162": "H164 1.02, H163 1.02, Hf159 2.06", "N165": "H167 1.01, H168 1.02, H166 1.02", "H166": "N165 1.02"}, "bader_charges_e": {"Hf159": 2.54, "Cl161": -0.73, "N162": -1.33, "N165": -1.12, "H166": 0.4, "sum over the atoms from the gas": 0.0}, "gap_eV": {"r²SCAN+rVV10": 4.03, "HSE06-D3(BJ)": 4.77}, "dipole_e_Å": -0.25}, {"state": "saddle 1", "is": "a saddle", "energy_eV": 0.18, "lengths_Å": {"Hf159–N165": 4.31, "N165–H166": 1.02, "Hf159–Cl161": 3.98, "H166–Cl161": 3.69, "H166–N162": 2.61}, "angles_deg": {"H166–N165–Hf159": 51, "Cl161–Hf159–N165": 48}, "imaginary_wavenumber_per_cm": 44, "stiff_vibrations_per_cm": [1564, 1656, 1687, 3349, 3387, 3482, 3535, 3556], "bonded_neighbours_Å": {"Hf159": "N162 2.03, N97 2.08, N143 2.27, N151 2.40, N133 2.54, Cl160 2.42", "Cl161": "none", "N162": "H164 1.02, H163 1.02, Hf159 2.03", "N165": "H167 1.01, H166 1.02, H168 1.02", "H166": "N165 1.02"}, "bader_charges_e": {"Hf159": 2.54, "Cl161": -0.79, "N162": -1.37, "N165": -1.13, "H166": 0.37}, "gap_eV": {"r²SCAN+rVV10": 3.69, "HSE06-D3(BJ)": 4.65}, "dipole_e_Å": -0.48}, {"state": "intermediate 1", "is": "a minimum", "energy_eV": 0.12, "lengths_Å": {"Hf159–N165": 4.39, "N165–H166": 1.02, "Hf159–Cl161": 4.55, "H166–Cl161": 3.73, "H166–N162": 2.74}}, {"state": "intermediate 2", "is": "a minimum", "energy_eV": 0.11, "lengths_Å": {"Hf159–N165": 4.23, "N165–H166": 1.02, "Hf159–Cl161": 4.67, "H166–Cl161": 3.68, "H166–N162": 3.09}}, {"state": "saddle 2", "is": "a saddle", "energy_eV": 0.17, "lengths_Å": {"Hf159–N165": 3.41, "N165–H166": 1.01, "Hf159–Cl161": 4.75, "H166–Cl161": 3.83, "H166–N162": 3.41}, "angles_deg": {"H166–N165–Hf159": 85, "Cl161–Hf159–N165": 44}, "imaginary_wavenumber_per_cm": 63, "stiff_vibrations_per_cm": [1551, 1653, 1676, 3333, 3362, 3451, 3509, 3569], "bonded_neighbours_Å": {"Hf159": "N162 2.00, N97 2.07, N143 2.29, N151 2.40, N133 2.58, Cl160 2.44", "Cl161": "none", "N162": "H163 1.02, H164 1.02, Hf159 2.00", "N165": "H166 1.01, H167 1.01, H168 1.02", "H166": "N165 1.01"}, "bader_charges_e": {"Hf159": 2.54, "Cl161": -0.79, "N162": -1.41, "N165": -1.14, "H166": 0.37}, "gap_eV": {"r²SCAN+rVV10": 3.5, "HSE06-D3(BJ)": 4.5}, "dipole_e_Å": -0.37}, {"state": "intermediate 3", "is": "a minimum", "energy_eV": -0.63, "lengths_Å": {"Hf159–N165": 2.34, "N165–H166": 1.01, "Hf159–Cl161": 4.64, "H166–Cl161": 3.65, "H166–N162": 3.96}}, {"state": "intermediate 4", "is": "a minimum", "energy_eV": -0.67, "lengths_Å": {"Hf159–N165": 2.33, "N165–H166": 1.02, "Hf159–Cl161": 4.46, "H166–Cl161": 3.86, "H166–N162": 3.69}, "stiff_vibrations_per_cm": [1561, 1643, 1649, 3135, 3454, 3479, 3540, 3548], "bonded_neighbours_Å": {"Hf159": "N162 2.09, N97 2.10, N143 2.28, N165 2.33, N151 2.47, N133 2.52, Cl160 2.56, Si86 2.93", "Cl161": "none", "N162": "H164 1.02, H163 1.02, Hf159 2.09", "N165": "H166 1.02, H167 1.02, H168 1.04, Hf159 2.33", "H166": "N165 1.02"}, "bader_charges_e": {"Hf159": 2.56, "Cl161": -0.8, "N162": -1.32, "N165": -1.18, "H166": 0.41}, "gap_eV": {"r²SCAN+rVV10": 3.81, "HSE06-D3(BJ)": 4.81}, "dipole_e_Å": -0.49}, {"state": "saddle 3", "is": "a saddle", "energy_eV": 0.5, "lengths_Å": {"Hf159–N165": 2.19, "N165–H166": 1.37, "Hf159–Cl161": 4.58, "H166–Cl161": 3.24, "H166–N162": 1.31}, "angles_deg": {"H166–N165–Hf159": 70, "Cl161–Hf159–N165": 46}, "imaginary_wavenumber_per_cm": 1354, "stiff_vibrations_per_cm": [1535, 1554, 1633, 1710, 3471, 3499, 3594, 3596], "bonded_neighbours_Å": {"Hf159": "N97 2.09, N165 2.19, N162 2.21, N143 2.30, N133 2.37, N151 2.51, H166 2.15, Cl160 2.55, Si86 2.86", "Cl161": "none", "N162": "H164 1.01, H163 1.01, H166 1.31, Hf159 2.21", "N165": "H167 1.01, H168 1.02, Hf159 2.19", "H166": "N162 1.31, Hf159 2.15"}, "bader_charges_e": {"Hf159": 2.58, "Cl161": -0.8, "N162": -1.3, "N165": -1.31, "H166": 0.47}, "gap_eV": {"r²SCAN+rVV10": 3.63, "HSE06-D3(BJ)": 4.63}, "dipole_e_Å": -0.63}, {"state": "the path's end", "is": "a minimum", "energy_eV": -0.46, "lengths_Å": {"Hf159–N165": 2.04, "N165–H166": 3.17, "Hf159–Cl161": 4.28, "H166–Cl161": 2.31, "H166–N162": 1.04}, "stiff_vibrations_per_cm": [1556, 1645, 1655, 3146, 3441, 3459, 3536, 3563], "bonded_neighbours_Å": {"Hf159": "N165 2.04, N97 2.12, N143 2.23, N162 2.33, N133 2.36, Cl160 2.53, Si86 2.90", "Cl161": "none", "N162": "H164 1.02, H163 1.02, H166 1.04, Hf159 2.33", "N165": "H167 1.01, H168 1.02, Hf159 2.04", "H166": "N162 1.04"}, "bader_charges_e": {"Hf159": 2.55, "Cl161": -0.8, "N162": -1.2, "N165": -1.32, "H166": 0.46}, "gap_eV": {"r²SCAN+rVV10": 3.74, "HSE06-D3(BJ)": 4.72}, "dipole_e_Å": -0.49}, {"state": "the surface after the step", "is": "a minimum", "lengths_Å": {"Hf159–N165": 2.08}, "stiff_vibrations_per_cm": [1552, 1565, 3453, 3516, 3527, 3606], "bonded_neighbours_Å": {"Hf159": "N165 2.08, N162 2.13, N97 2.15, N143 2.32, N133 2.55, N151 2.61, Cl160 2.56", "N162": "H164 1.02, H163 1.02, Hf159 2.13", "N165": "H168 1.01, H167 1.01, Hf159 2.08"}, "bader_charges_e": {"Hf159": 2.55, "N162": -1.3, "N165": -1.31}, "gap_eV": {"r²SCAN+rVV10": 4.01, "HSE06-D3(BJ)": 4.59}, "band_edges_from_the_vacuum_eV": {"r²SCAN+rVV10": {"highest_filled": -5.24, "lowest_empty": -1.23}, "HSE06-D3(BJ)": {"highest_filled": -5.84, "lowest_empty": -1.25}}, "dipole_e_Å": -0.07}, {"state": "the leaving gas", "is": "a molecule of HCl", "lengths_Å": {"H166–Cl161": 1.28}, "stiff_vibrations_per_cm": [2971], "bonded_neighbours_Å": {"Cl161": "H166 1.28", "H166": "Cl161 1.28"}, "bader_charges_e": {"Cl161": -0.29, "H166": 0.29}, "homo_lumo_gap_eV": {"r²SCAN+rVV10": 7.77, "HSE06-D3(BJ)": 8.29}}]}, "structures": {"about": "Positions in Å of the reacting groups and the atoms that hold them, with the vacuum along +z. The slab is periodic in its plane, so two bonded atoms may be printed a cell apart. The minima and saddles are r²SCAN+rVV10's.", "the path's start": "Hf159 -0.46 10.16 15.09; Cl161 -0.32 8.09 16.59; N162 -2.06 11.19 15.88; H163 -2.89 11.53 15.41; H164 -1.84 11.84 16.62; N165 -4.03 8.93 16.95; H166 -3.40 9.73 16.91; H167 -4.73 9.14 17.65; H168 -3.47 8.18 17.33", "saddle 1": "Hf159 -0.62 10.33 14.93; Cl161 -1.37 6.81 16.63; N162 -2.23 11.35 15.65; H163 -3.07 11.73 15.23; H164 -2.07 11.85 16.52; N165 -4.15 8.77 16.86; H166 -3.67 9.66 17.01; H167 -4.81 8.67 17.62; H168 -3.43 8.06 17.01", "saddle 2": "Hf159 -0.65 10.33 14.91; Cl161 -2.07 6.05 16.42; N162 -2.35 11.28 15.37; H163 -2.96 12.03 15.06; H164 -2.73 10.87 16.22; N165 -2.37 9.12 17.59; H166 -1.57 9.44 18.13; H167 -3.19 9.25 18.18; H168 -2.26 8.11 17.46", "saddle 3": "Hf159 -0.37 10.08 15.01; Cl161 -4.00 7.80 16.62; N162 -1.88 10.82 16.44; H163 -2.88 10.66 16.42; H164 -1.68 11.57 17.09; N165 -0.63 8.58 16.57; H166 -1.38 9.69 16.87; H167 0.07 8.42 17.28; H168 -1.32 7.83 16.60", "the path's end": "Hf159 -0.41 9.76 15.07; Cl161 -4.02 8.23 16.78; N162 -2.08 10.85 16.28; H163 -2.68 11.49 15.76; H164 -1.66 11.37 17.05; N165 -0.51 7.94 15.99; H166 -2.70 10.12 16.67; H167 0.18 7.70 16.69; H168 -1.40 7.54 16.27"}, "notes_on_the_results": {"doubts": ["The barrier counts from intermediate 4, in which a bond has already changed, and which lies 0.19 eV below the whole adsorbed gas."]}, "run_times": ["search for the lowest product with the learned potential PET-MAD and D3(BJ), 3 runs (164 to 168 atoms): 511 to 596 s each on 16 vCPUs (AMD EPYC, Intel Xeon).", "first guesses at the step's saddles with the learned potential PET-MAD and D3(BJ), 3 runs (164 to 168 atoms): 559 to 988 s each on 16 vCPUs (AMD EPYC).", "relaxations with a learned potential, and not DFT, 4 runs (162 to 168 atoms): 35 to 42 s each on one shared H100.", "checks of the proposed structures with the learned potential PET-MAD and D3(BJ), 4 runs (164 to 168 atoms): 43 to 364 s each on 8 vCPUs (AMD EPYC, Intel Xeon).", "r²SCAN+rVV10 relaxation in our DFT code, with the learned potential PET-MAD choosing the steps, 20 runs (159 to 168 atoms): 32 to 490 s each on 16 vCPUs (AMD EPYC, AMD EPYC 9755, Intel Xeon).", "r²SCAN+rVV10 single point in our DFT code, with a search for lower electronic states, 29 runs (159 to 168 atoms): 38 to 258 s each on 16 vCPUs (AMD EPYC, AMD EPYC 9755, Intel Xeon, Intel Xeon 6975P-C, Intel Xeon Platinum 8488C).", "r²SCAN+rVV10 relaxation of a molecule in our DFT code, with the learned potential PET-MAD choosing the steps, 3 runs (2 to 5 atoms): 14 to 17 s each on 8 vCPUs (AMD EPYC, AMD EPYC 9755).", "r²SCAN+rVV10 single point of a molecule in our DFT code, with a search for lower electronic states, 3 runs (2 to 5 atoms): 14 to 28 s each on 8 vCPUs (AMD EPYC, AMD EPYC 9755).", "search for the step's paths with the learned potential PET-MAD and D3(BJ) (168 atoms): 10,451 s on 16 vCPUs (AMD EPYC).", "searches for saddles and their ends with a learned potential, and not DFT, 3 runs (168 atoms): 40 to 517 s each on one shared H100.", "turning groups about their bonds, with no energies: 3 s on 4 vCPUs (Intel Xeon).", "r²SCAN+rVV10 search for saddles and their ends in our DFT code, with the learned potential PET-MAD choosing the steps (168 atoms): 11,999 s on 16 vCPUs (Intel Xeon).", "rev-vdW-DF2 single point of a molecule in our DFT code, with a search for lower electronic states, 2 runs (2 to 4 atoms): 11 to 17 s each on 8 vCPUs (AMD EPYC, AMD EPYC 9755).", "RPBE single point of a molecule in our DFT code, with a search for lower electronic states, 2 runs (2 to 4 atoms): 7 to 8 s each on 8 vCPUs (AMD EPYC, AMD EPYC 9755).", "HSE06-D3(BJ) single point of a molecule in our DFT code, with a search for lower electronic states, 2 runs (2 to 4 atoms): 15 to 16 s each on 8 vCPUs (AMD EPYC, AMD EPYC 9755).", "ωB97M-V single point of a molecule in our DFT code, with a search for lower electronic states, 2 runs (2 to 4 atoms): 38 to 54 s each on 8 vCPUs (AMD EPYC, AMD EPYC 9755).", "rev-vdW-DF2 single point in our DFT code, with a search for lower electronic states (164 atoms): 143 s on 16 vCPUs (Intel Xeon).", "RPBE single point in our DFT code, with a search for lower electronic states (164 atoms): 26 s on 16 vCPUs (AMD EPYC).", "HSE06-D3(BJ) single point in our DFT code, with a search for lower electronic states (164 atoms): 534 s on 16 vCPUs (Intel Xeon).", "ωB97M-V single point in our DFT code, with a search for lower electronic states (164 atoms): 916 s on 16 vCPUs (AMD EPYC).", "rev-vdW-DF2 single points on 7 structures in our DFT code, with a search for lower electronic states (168 atoms): 341 s on 16 vCPUs (AMD EPYC).", "RPBE single points on 7 structures in our DFT code, with a search for lower electronic states (168 atoms): 442 s on 16 vCPUs (Intel Xeon).", "HSE06-D3(BJ) single points on 7 structures in our DFT code, with a search for lower electronic states (168 atoms): 1,868 s on 16 vCPUs (Intel Xeon 6975P-C).", "ωB97M-V single points on 7 structures in our DFT code, with a search for lower electronic states (168 atoms): 14,401 s on 16 vCPUs (Intel Xeon).", "r²SCAN+rVV10 force constants by finite differences in our DFT code, 8 runs (164 to 168 atoms): 229 to 613 s each on 16 vCPUs (AMD EPYC, Intel Xeon).", "r²SCAN+rVV10 force constants by finite differences in our DFT code, 2 runs (2 to 4 atoms): 41 to 47 s each on 8 vCPUs (AMD EPYC, AMD EPYC 9755)."]}